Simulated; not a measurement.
{"formula": "Sc4Ir2Cu", "space_group": "R-3m", "property": "surface energy and work function", "of": {"face": "(0 0 0 1)", "termination": "Sc, with Ir at 1.03 Å beneath it as cut"}, "method": {"name": "r²SCAN on a slab", "program": "dft", "known_error": "In our r²SCAN tests, work functions were 0.2 eV too low on average and up to 0.7 (37 faces of 16 crystals), and five elements' mean surface energies within 21% of measurement; compounds' are untested."}, "notes": ["The surface stress is rough: in our test on one face of a metal, it went from 0.8 to 1.9 N/m with the mesh and the thickness.", "The cut breaks 16.8 Sc–Sc (3.12 Å) and 11.2 Sc–Ir (2.73 Å) bonds per nm², for the two new faces together.", "The slab is bare and stoichiometric. A learned potential (PET-OMat) chose its cut and starting positions, from which r²SCAN relaxed it. A reconstruction may have been missed, and no other thickness was tried.", "The values leave out spin–orbit coupling."], "values": {"surface_energy_J_per_m2": 1.16, "work_function_eV": 2.82, "tensile_surface_stress_averaged_over_directions_N_per_m": 2.7, "outer_atoms_move_out_from_slab_middle_A": {"Sc": -0.04}}, "structure": {"cell": {"a": 4.538, "c": 21.947}, "sites": [["Sc", "6c", 0, 0, 0.128], ["Sc", "6c", 0, 0, 0.3787], ["Ir", "6c", 0, 0, 0.2525], ["Cu", "3a", 0, 0, 0]], "relaxed_in": "r²SCAN", "starting_structure": "a calculated one from the Alexandria database", "slab": {"atoms": 14, "thickness_A": 14.6, "surface_cell": {"a": 4.54, "b": 4.54, "gamma": 120.0}}}, "ground_state": {"method": "r²SCAN", "program": "dft", "energy_above_hull_meV_per_atom": 4, "magnetic_order": "none"}, "run_times": {"this_property": ["The learned potential PET-OMat, first guess at the structure, which DFT may not use (7 atoms): 9 s on 4 vCPUs (Intel Xeon).", "The learned potential PET-OMat, screening and relaxations of candidate slabs, 3 runs (at most 112 atoms): from 45 s (1 face) to 2.8 min (14 faces) on 16 vCPUs (Intel Xeon), summing to 4.5 min.", "r²SCAN relaxation in a fixed cell, 4 runs (cell with vacuum): from 8 s (14 atoms, 64 k-points, 4 steps) to 2.7 min (28 atoms, 40 k-points, 6 steps) on 16 vCPUs, summing to 4.8 min.", "r²SCAN single point, 4 runs: from 56 s (14 atoms, 144 k-points, cell with vacuum) to 2.7 min (7 atoms, 1,428 k-points) on 4 vCPUs (Intel Xeon), summing to 7.2 min.", "r²SCAN single point, 4 runs: from 52 s (28 atoms, 84 k-points, cell with vacuum) to 78 s (56 atoms, 42 k-points, cell with vacuum) on 16 vCPUs, summing to 4.2 min.", "Together these used 4.1 vCPU-hours.", "These runs were for 4 cuts of its faces together."]}}